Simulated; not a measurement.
{"formula": "Sr11Mg2Si10", "space_group": "C2/m", "property": "vacancy", "of": {"defect": "Mg vacancy", "charge": 0}, "method": {"name": "r²SCAN supercell, relaxed in a fixed cell", "program": "dft", "known_error": "In 25 pure metals the vacancy's energy was 0.3 eV from the measured one on average and up to 1.1 eV off; no alloy or metallic compound was checked, and of magnetic compounds only two oxides, whose O vacancies were 0.3 and 0.9 eV too high."}, "notes": ["It is in a ferromagnetic supercell of 69 atoms that repeats every 12.2 Å.", "In the compound the chemical potential of Mg is at most its element's, and wherever it is lower, the vacancy costs less by as much."], "caution": "The crystal's structure or ground state is in some doubt; see the notes after the results.", "structure": {"cell": {"a": 19.695, "b": 4.759, "c": 14.872, "beta": 112.09}, "sites": [["Sr", "2a", 0, 0, 0], ["Sr", "4i", 0.0717, 0, 0.4424], ["Sr", "4i", 0.1441, 0, 0.7162], ["Sr", "4i", 0.294, 0, 0.6223], ["Sr", "4i", 0.3425, 0, 0.8955], ["Sr", "4i", 0.4828, 0, 0.1971], ["Mg", "4i", 0.2801, 0, 0.0828], ["Si", "4i", 0.1113, 0, 0.2366], ["Si", "4i", 0.1433, 0, 0.9297], ["Si", "4i", 0.2398, 0, 0.2532], ["Si", "4i", 0.3307, 0, 0.4205], ["Si", "4i", 0.4544, 0, 0.4163]], "relaxed_in": "r²SCAN", "starting_structure": "a calculated one from the Materials Project"}, "values": {"formation_energy_with_its_atom_put_in_its_element_eV": 1.58, "the_same_with_no_atom_moved_eV": 2.11, "element_as": "hcp Mg (space group P6_3/mmc)", "change_of_net_moment_muB": 0.2}, "ground_state": {"method": "r²SCAN", "program": "dft", "energy_above_hull_meV_per_atom": 6, "magnetic_order": "ferromagnetic", "kind_of_order_is_decided_in_this_method": false}, "notes_on_the_results": {"notes": ["Relaxing moves the nearest atoms: 4 Si by 0.18 Å outwards on average; 2 Mg by 0.01 Å inwards.", "A learned potential (PET-OMat) gave DFT its first guess, and found no other low minimum by pushing the atoms around this vacancy. From the undistorted crystal, DFT reached the same energy.", "The remaining notes are on the crystal's structure and ground state.", "The magnetic order is undecided, since no order with opposed spins was tried. DFT often gives a metal weak moments that the real one lacks, so this one's may not be real."]}, "run_times": {"this_property": ["The learned potential PET-OMat, relaxations of a supercell with a vacancy (68 atoms, 1 defect position): 30 s on 16 vCPUs (AMD EPYC).", "r²SCAN relaxation in a fixed cell, 3 runs (12 k-points, spin-polarised): from 83 s (68 atoms, 7 steps) to 3.7 min (68 atoms, 5 steps) on 16 vCPUs, summing to 7.5 min.", "r²SCAN single point, 4 runs (spin-polarised): from 10 s (23 atoms, 36 k-points) to 3.0 min (68 atoms, 72 k-points) on 16 vCPUs (AMD EPYC), summing to 5.8 min.", "Together these used 3.7 vCPU-hours.", "Its runs, timed or not, include those on the perfect crystal, but not any shared ones behind its element's energy."]}}